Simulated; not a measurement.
{"formula": "Ba2MnPuS5", "space_group": "Cmc2_1", "property": "electric field gradients and quadrupole couplings", "method": {"name": "r²SCAN+rVV10", "program": "dft", "known_error": "In our tests on 74 crystals, none a known magnet or with a U, 83 quadrupole couplings lay typically 10% from the measured ones, but small ones can be far off, and in four salts with nearly degenerate d orbitals Fe's Mössbauer splittings were mostly 1.6 to 3 times too large."}, "notes": ["The gradients are for atoms at rest. Vzz is the tensor's principal value of largest size. A coupling is the size of eQVzz/h, for the isotope's tabulated quadrupole moment Q (Stone, IAEA, INDC(NDS)-0833, 2021). A site's number counts its element's sites in the structure's order.", "Spin–orbit coupling is left out, which can move the gradients at and beside Pu. In our tests it moved some heavy elements' by next to nothing, and Bi's in Bi₂Se₃ by over half.", "The gradients are those of the magnetic state, whose order, uneven filling of the orbitals or slight distortion can give a site a gradient or an asymmetry that the structure's symmetry forbids. Where it makes a site's atoms differ, the largest is given. An NQR line leaves out the hyperfine field of that order, which would split it.", "The remaining notes are on the crystal's structure and ground state.", "A partly filled 5f shell has several states in r²SCAN, and a calculation can end in one that is up to 0.1 eV per atom above the lowest, with another gap and another ranking of the magnetic orders.", "r²SCAN puts the filled 5f levels of plutonium too high and the empty ones too low, so the real gap may be much wider than r²SCAN's.", "r²SCAN+rVV10 can choose the wrong magnetic order, or give one to a crystal that really has none."], "caution": "Some of these results are doubtful; see the notes after them.", "values": {"sites": {"Ba1": {"Vzz_1e21_V_per_m2": -8.63, "asymmetry": 0.8, "isotope": "137Ba", "quadrupole_coupling_size_MHz": 49.3, "highest_NQR_line_MHz": 27.1}, "Ba2": {"Vzz_1e21_V_per_m2": 5.85, "asymmetry": 0.43, "isotope": "137Ba", "quadrupole_coupling_size_MHz": 33.4, "highest_NQR_line_MHz": 17.2}, "Mn": {"Vzz_1e21_V_per_m2": 5.27, "asymmetry": 0.33, "Vzz_axis": "towards a neighbouring S", "isotope": "55Mn", "quadrupole_coupling_size_MHz": 42.1, "highest_NQR_line_MHz": 12.4}, "Pu": {"Vzz_1e21_V_per_m2": null}, "S1": {"Vzz_1e21_V_per_m2": 2.13, "asymmetry": 0.3, "isotope": "33S", "quadrupole_coupling_size_MHz": 3.58, "highest_NQR_line_MHz": 1.81}, "S2": {"Vzz_1e21_V_per_m2": -2.02, "asymmetry": 0.11, "isotope": "33S", "quadrupole_coupling_size_MHz": 3.4, "highest_NQR_line_MHz": 1.7}, "S3": {"Vzz_1e21_V_per_m2": 1.09, "asymmetry": 0.24, "isotope": "33S", "quadrupole_coupling_size_MHz": 1.84, "highest_NQR_line_MHz": 0.927}, "S4": {"Vzz_1e21_V_per_m2": 1.17, "asymmetry": 0.79, "isotope": "33S", "quadrupole_coupling_size_MHz": 1.96, "highest_NQR_line_MHz": 1.08}, "S5": {"Vzz_1e21_V_per_m2": 3.26, "asymmetry": 0.13, "isotope": "33S", "quadrupole_coupling_size_MHz": 5.47, "highest_NQR_line_MHz": 2.74}}}, "structure": {"cell": {"a": 4.17, "b": 17.677, "c": 12.716}, "sites": [["Ba", "4a", 0, 0.1102, 0], ["Ba", "4a", 0, 0.1258, 0.3674], ["Mn", "4a", 0, 0.4456, 0.2468], ["Pu", "4a", 0, 0.2034, 0.6673], ["S", "4a", 0, 0.0503, 0.6534], ["S", "4a", 0, 0.291, 0.0292], ["S", "4a", 0, 0.3121, 0.3082], ["S", "4a", 0, 0.3509, 0.6811], ["S", "4a", 0, 0.4975, 0.9107]], "relaxed_in": "r²SCAN+rVV10", "starting_structure": "a calculated one from the Alexandria database"}, "ground_state": {"method": "r²SCAN+rVV10", "program": "dft", "energy_above_hull_meV_per_atom": 12, "magnetic_order": "antiferromagnetic"}, "notes_on_the_results": {"notes": ["In 10²¹ V/m², Vzz comes out as +24.6 (asymmetry 0.97) at Pu. That isn't given as a value, since the f shell may be partly filled, and this calculation can't be relied on for which of its orbitals are filled.", "By Löwdin's projections, Mn's d orbitals hold 5.37 electrons, and dxy + dx²−y² − (dxz + dyz)/2 − dz² is +0.07, with z along the axis of Vzz. These counts move charge from anions to cations, so they compare only between sites with like neighbours, and to about 0.03 electron. A positive imbalance makes Vzz more positive, but uneven p orbitals, which aren't counted, often outweigh it.", "Where the asymmetry is near 1, Vzz's sign and axis say little.", "The remaining notes are on the crystal's structure and ground state.", "The ground state's moments on plutonium are the spins alone, without the orbital moments that spin–orbit coupling brings. The real moments on plutonium, and their order, may be quite different, or they may vanish.", "In its magnetic order, a distortion strains the crystal by up to 0.4% and shifts atoms by up to 0.03 Å, which is averaged out in the structure that is given.", "The ground state's band edges weren't searched for again with spin–orbit coupling, so its gap with that may be too wide."]}, "run_times": {"this_property": ["r²SCAN+rVV10 single point with electric field gradients (36 atoms, 96 k-points, spin-polarised): 9.0 min on 16 vCPUs (AMD EPYC).", "r²SCAN+rVV10 single point (36 atoms, 96 k-points, spin-polarised): 8.5 min on 16 vCPUs (AMD EPYC).", "Together these used 4.7 vCPU-hours."]}}